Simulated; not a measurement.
{"formula": "Sc6Pt5Ge", "space_group": "P2/m", "property": "orbital make-up of the electronic states", "method": {"name": "r²SCAN, with Löwdin's projections of the states", "program": "our DFT code", "known_error": "In our tests on 61 crystals, our DFT code and VASP agreed within 0.05 eV on a centre and 1 point on a share nine times in ten, but another choice of orbitals often changes a share by 10 to 60% of itself, and typically moves a centre by 0.1 eV, or by 0.3 for an early metal's d and 0.7 for a metal's p."}, "notes": ["Our DFT code projects the states on free atoms' orbitals, made orthogonal by Löwdin's method, and our own script averages over energy, so counts and shares are approximate.", "A shell's centre is the mean energy of the middle 80% of its filled states, over all its element's atoms, and its marks are the means around their 10% and 90% points. Its count includes its share of the bonds, so a formally empty shell has one too.", "Energies are from the Fermi level, and states are counted down to −12 eV, or −17 for Sc 3d, Ge 4s and Ge 4p. A shell may have gaps between its marks, so its centre is a mean and needn't be a level. Weight in a distant band can pull a mark far out, and the centre too.", "Densities of states are of both spins, and are converged to about 5%, except beside narrow peaks and in dips. Those at the Fermi level are averaged over about 0.1 eV, so beside a steep edge they take in its tail.", "The rest of the states lies in shells that aren't named, such as most elements' outer s, or in no orbital, as between the atoms. Most metals' empty p shells aren't projected on, so their neighbours' counts and shares take in part of that weight.", "The d shell of Sc is wide enough to take in part of the neighbours' states, so its weight in the filled states and at the Fermi level can be too high.", "These states are calculated without spin–orbit coupling, which would split Pt 5d."], "structure": {"cell": {"a": 4.743, "b": 6.448, "c": 7.374, "beta": 107.89}, "sites": [["Sc", "2i", 0, 0.2466, 0], ["Sc", "4o", 0.3115, 0.2486, 0.6609], ["Pt", "1d", 0.5, 0, 0], ["Pt", "2m", 0.1965, 0, 0.3339], ["Pt", "2n", 0.21, 0.5, 0.3198], ["Ge", "1e", 0.5, 0.5, 0]], "relaxed_in": "r²SCAN", "starting_structure": "a calculated one from the Alexandria database"}, "values": {"filled_shells": {"Sc 3d": {"electrons_per_atom": 1.8, "centre_eV": -2.88, "lower_mark_eV": -5.2, "upper_mark_eV": -0.4}, "Pt 5d": {"electrons_per_atom": 9.0, "centre_eV": -3.77, "lower_mark_eV": -4.9, "upper_mark_eV": -2.3}, "Ge 4s": {"electrons_per_atom": 1.5, "centre_eV": -8.97, "lower_mark_eV": -9.8, "upper_mark_eV": -3.6}, "Ge 4p": {"electrons_per_atom": 3.3, "centre_eV": -3.06, "lower_mark_eV": -5.6, "upper_mark_eV": -0.7}}, "states_at_the_fermi_level_per_eV_per_atom": 0.49, "mean_states_per_eV_per_atom_in_ranges_from_the_fermi_level": {"−1.5 to 0 eV": 0.47, "−0.3 to 0 eV": 0.51, "0 to 0.3 eV": 0.52, "0 to 1.5 eV": 0.93}, "shares_at_the_fermi_level_percent": {"Sc 3d": 51, "Pt 5d": 19, "Ge 4p": 5, "Ge 4s": 1, "the rest": 24}, "states_at_the_fermi_level_per_eV_per_atom_of_its_element": {"Sc 3d": 0.49, "Pt 5d": 0.23, "Ge 4s": 0.047, "Ge 4p": 0.31}}, "ground_state": {"method": "r²SCAN", "program": "our DFT code", "energy_above_hull_meV_per_atom": 56, "magnetic_order": "none"}, "notes_on_the_results": {"notes": ["Within 1.5 eV of the Fermi level the density of states, per eV and atom and averaged over about 0.1 eV, is highest (1.48) at the upper end of that range. Within 1.5 eV of the Fermi level it is lowest (0.37) at −1.05 eV."]}, "run_times": {"this_property": ["Our DFT code, r²SCAN single point with density of states (12 atoms, 240 k-points, 1,500-point k-mesh for the density of states): 57 s on 16 vCPUs (AMD EPYC)."]}}